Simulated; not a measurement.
{"formula": "Sc3Fe7Co2", "space_group": "R-3m", "property": "magnetic ground state among collinear orders", "method": {"name": "r²SCAN", "program": "dft", "known_error": "On metals of V to Ni other than oxides and halides in our tests, it told rightly whether a magnet has a net moment or is an antiferromagnet in 82 of 96, made strong magnets' net moments 14% too large on average, and gave moments to 13 of 22 that have no magnetic order. Its competing phases and elements may have used any of our builds. Put on one zero, their energies agreed within 0.13 meV per atom in nine of ten, but about one magnetic run in fifty ended in another state."}, "notes": ["The moments are spins alone, and a site's is that within a sphere whose radius is about 0.4 of its atom's shortest bond.", "A label such as Sc1 counts that element's sites, in the structure's order.", "Moments that are too large can reverse the polarisation's sign, as they do in iron.", "r²SCAN puts the magnetic metals Cr, Fe and Co too low in energy beside many of their compounds, so one that has been made can seem unstable, most of all where that element is among its competing phases.", "In our tests r²SCAN made most magnetic metals' net moments too large, a few by over half. A weak moment can be several times too large, and even a large one may not be real."], "caution": "Some of these results are doubtful; see the notes after them.", "structure": {"cell": {"a": 4.967, "c": 23.769}, "sites": [["Sc", "3a", 0, 0, 0], ["Sc", "6c", 0, 0, 0.143], ["Fe", "3b", 0, 0, 0.5], ["Fe", "18h", 0.1662, 0.8338, 0.251], ["Co", "6c", 0, 0, 0.333]], "relaxed_in": "r²SCAN", "starting_structure": "a calculated one from the Alexandria database"}, "values": {"magnetic_order": "ferrimagnetic", "kind_of_order_is_decided_in_this_method": true, "net_moment_μB_per_formula_unit": 17.67, "magnetisation_T": 1.22, "site_moments_μB": {"Sc1": -0.51, "Sc2": -0.66, "Fe1": 2.42, "Fe2": 2.66, "Co": 1.86}, "spin_polarisation_at_fermi_level_percent": -48, "list_of_orders": [{"order": "parallel spins on Fe1, Fe2 and Co with Sc2 opposed", "energy_meV_per_magnetic_atom": 0}, {"order": "spins opposed in none of the Co–Fe2 pairs at 2.42 Å, all at 2.43 Å and none of the Fe1–Fe2 pairs at 2.47 Å (1.2 μB on Co)", "energy_meV_per_magnetic_atom": 112}, {"order": "spins opposed in all of the Co–Fe2 pairs at 2.42 Å, none at 2.43 Å and none of the Fe1–Fe2 pairs at 2.47 Å (1.1 μB on Co)", "energy_meV_per_magnetic_atom": 121}]}, "ground_state": {"method": "r²SCAN", "program": "dft", "energy_above_hull_meV_per_atom": 73}, "notes_on_the_results": {"notes": ["By their coarse meshes of k-points, the list's energies can be several meV off.", "The polarisation is averaged over about 0.1 eV, and is negative since it favours the minority spin.", "This is the lowest state found from 15 collinear starts. The list's distances and energies, per Fe or Co atom, are from rougher runs with fewer k-points, on the structure relaxed from parallel spins. With the two compared states relaxed and with the full k-points, the best other state whose large spins aren't parallel lies 100 meV per Fe or Co atom higher. The list leaves out further states, from +157 up."]}}